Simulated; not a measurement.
{"formula": "CuMgO2", "space_group": "P2_1/m", "property": "effective masses", "method": {"name": "r²SCAN without spin–orbit coupling or phonons, as the bare bands' conductivity masses, averaged over each edge's carriers at 300 K", "program": "The DFT code and BoltzTraP2 26.3.1", "known_error": "We have no test on magnets or on bands as narrow as its holes', whose masses depend strongly on the functional, and whose real carriers often hop as small polarons."}, "notes": ["A carrier's mass is the harmonic mean over directions.", "The distance to the next band is the least at one k-point, among the states within 0.1 eV of the edge.", "The moments are held in their order, which a real crystal may have lost at 300 K. Another order, even of nearly the same energy, can halve or double a heavy mass.", "Values are capped at 50 mₑ. A heavier mass is only rough, and the interpolation's noise can make it far too light.", "The remaining notes are on the crystal's structure and ground state.", "r²SCAN can choose the wrong magnetic order, or give one to a crystal that really has none."], "caution": "Some of these results are doubtful; see the notes after them.", "structure": {"cell": {"a": 7.461, "b": 2.854, "c": 7.501, "beta": 97.56}, "sites": [["Cu", "2e", 0.0963, 0.25, 0.2126], ["Cu", "2e", 0.3102, 0.25, 0.942], ["Mg", "2e", 0.5437, 0.25, 0.6743], ["Mg", "2e", 0.8152, 0.25, 0.433], ["O", "2e", 0.022, 0.25, 0.6692], ["O", "2e", 0.3315, 0.25, 0.4583], ["O", "2e", 0.6106, 0.25, 0.2064], ["O", "2e", 0.763, 0.25, 0.8968]], "relaxed_in": "r²SCAN", "starting_structure": "a calculated one from the Alexandria database"}, "values": {"electron_mass_mₑ": 2.5, "electron_masses_by_direction_mₑ": {"along b": 0.85, "along [10−1]": "over 50", "along [101]": "over 50"}, "electron_density_of_states_mass_mₑ": 12, "effective_density_of_conduction_states_at_300_K_per_cm3": 1.1e+21, "distance_to_the_next_conduction_band_of_its_spin_eV": 0.0, "hole_mass_mₑ": 5.8, "hole_masses_by_direction_mₑ": {"along [101]": 3.3, "along b": 4.8, "along [10−1]": "over 50"}, "hole_density_of_states_mass_mₑ": 8.6, "effective_density_of_valence_states_at_300_K_per_cm3": 6.4e+20, "distance_to_the_next_valence_band_of_its_spin_eV": 0.06}, "ground_state": {"method": "r²SCAN", "program": "dft", "energy_above_hull_meV_per_atom": 67, "magnetic_order": "antiferromagnetic"}, "notes_on_the_results": {"notes": ["Electrons: 0.85 mₑ along b, 66 along [10−1] and 160 along [101], with a harmonic mean of 2.52. Their density-of-states mass, with all bands and valleys, is 12.1 mₑ. At the edge's own wavevector, the next band of its spin lies 0.03 eV higher. Among the states within 0.1 eV of the edge, that vertical distance falls to zero.", "Holes: 3.33 mₑ along [101], 4.76 along b and 200 along [10−1], with a harmonic mean of 5.82. Their density-of-states mass, with all bands and valleys, is 8.62 mₑ. At the edge's own wavevector, the next band of its spin lies 0.20 eV lower. Among the states within 0.1 eV of the edge, that vertical distance falls to about 0.06 eV.", "The gap of these bands, 1.28 eV, is well under HSE06's, 3.53, but HSE06 can overstate the gaps of such compounds, so either may be the nearer.", "The magnetic cell is twice as large as the crystal's primitive cell. That folds the bands, so the next band can be the same one, brought from another wavevector.", "The remaining notes are on the crystal's structure and ground state.", "Another structure of this formula, one from the Materials Project in space group Cmme, lies 29 meV per atom below the crystal.", "Without a U, the gap in r²SCAN of a compound with moments on an open d shell can be several times too narrow."]}, "run_times": {"this_property": ["r²SCAN single point with band energies, 8 runs (32 atoms, 120 k-points, spin-polarised): from 20 s (bands at 2 k-points) to 93 s (bands at 262 k-points) on 16 vCPUs (AMD EPYC), summing to 8.7 min.", "BoltzTraP2, band interpolation and Boltzmann transport (32 atoms, 26 bands, 548 irreducible k-points): 13 s on 4 vCPUs (AMD EPYC).", "Together these used 2.3 vCPU-hours."]}}